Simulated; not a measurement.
{"formula": "Ta2V4In3C3", "space_group": "C2/c", "property": "magnetic ground state among collinear orders", "method": {"name": "r²SCAN", "program": "dft", "known_error": "On metals of V to Ni other than oxides and halides in our tests, it told rightly whether a magnet has a net moment or is an antiferromagnet in 82 of 96, made strong magnets' net moments 14% too large on average, and gave moments to 13 of 22 that have no magnetic order. Its competing phases and elements may have used any of our builds. Put on one zero, their energies agreed within 0.13 meV per atom in nine of ten, but about one magnetic run in fifty ended in another state."}, "notes": ["The moments are spins alone, and a site's is that within a sphere whose radius is about 0.4 of its atom's shortest bond.", "A label such as V1 counts that element's sites, in the structure's order.", "The values with spin–orbit coupling rest on a further run, with no atom moved and the spins started along c. All the others leave it out.", "Plain r²SCAN's moments in the antiferromagnetic metals that we tested were about right where the measured ones are large, but 1 to 2 μB too high where those are about 2 μB or less. Plain r²SCAN also gives moments, small or large, to many metals that have no magnetic order."], "caution": "Some of these results are doubtful; see the notes after them.", "values": {"magnetic_order": "antiferromagnetic", "kind_of_order_is_decided_in_this_method": false, "net_moment_μB_per_formula_unit": 0.0, "site_moments_μB": {"Ta": [0.03, -0.03], "V1": [0.48, -0.48], "V2": [0.5, -0.5]}, "with_spin_orbit": {"sizes_of_spin_moments_μB": {"V": 0.46}}, "without_it_on_the_same_k_points": {"sizes_of_spin_moments_μB": {"V": 0.47}}, "list_of_orders": [{"order": "the ground state's order (spins opposed in all of the V2–V2 pairs at 2.76 Å)", "energy_meV_per_magnetic_atom": -0.4}, {"order": "no moments", "energy_meV_per_magnetic_atom": 0}]}, "structure": {"cell": {"a": 9.214, "b": 5.31, "c": 14.184, "beta": 102.49}, "sites": [["Ta", "8f", 0.0558, 0.0842, 0.916], ["V", "8f", 0.1092, 0.4183, 0.077], ["V", "8f", 0.2239, 0.4156, 0.4228], ["In", "4e", 0, 0.5664, 0.25], ["In", "8f", 0.1754, 0.0924, 0.2499], ["C", "4c", 0.25, 0.25, 0], ["C", "8f", 0.0845, 0.2558, 0.4995]], "relaxed_in": "r²SCAN", "starting_structure": "a calculated one from the Open Quantum Materials Database"}, "ground_state": {"method": "r²SCAN", "program": "dft", "energy_above_hull_meV_per_atom": 29}, "notes_on_the_results": {"notes": ["By their coarse meshes of k-points, the list's energies can be several meV off.", "The magnetic order is undecided, since the lowest states are too close to rank with confidence. The values are for one of them. Spins are opposed in all of the V2–V2 pairs at 2.77 Å and in none of the V1–V1 pairs at 2.77 Å. Only some starts reach its moments, and DFT often gives such a metal moments that the real one lacks, so this one's may not be real.", "This is the lowest state found from 54 collinear starts. The list's distances and energies, per V, are from rougher runs with fewer k-points, on the structure relaxed from parallel spins. With the two compared states relaxed and with the full k-points, this state lies 2.0 meV per V below the state without moments."]}}